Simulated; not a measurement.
{"formula": "Cu2MgSnSe4", "space_group": "I-42m", "property": "infrared spectrum", "method": {"name": "r²SCAN, from the harmonic vibrations at Γ and the Born charges", "program": "dft", "known_error": "In our tests of r²SCAN on 200 measured infrared and Raman lines of 41 crystals, half of the frequencies were within 1.6% and nine in ten within 7%, soft ones worst, but no intensity was compared with a measurement."}, "notes": ["By symmetry, the optical modes are 2A1 + 2B1, seen in Raman spectra alone; 4B2 + 6E, seen in both Raman and infrared spectra; and A2, seen in neither.", "Only a few kinds of bond are examined in naming a mode's motion, so it may also stretch others.", "The lines are at their harmonic, transverse frequencies. Stability away from Γ wasn't calculated. Intensities are areas, averaged over directions and for a mole of the formula as it's written. A relative one has the largest as 100, and is null where symmetry forbids the line. Brackets give the direction of the field that is absorbed. Only the main shares of the kinetic energy are given.", "The values leave out spin–orbit coupling.", "The remaining notes are on the crystal's structure and ground state.", "r²SCAN puts Cu's and Ag's filled d levels too high, so such a compound's gap is typically 0.6 to 1.1 eV too narrow, and can close."], "caution": "Some of these results are doubtful; see the notes after them.", "values": {"infrared_active_lines": 10, "strongest_line_cm-1": null}, "structure": {"cell": {"a": 5.799, "c": 11.425}, "sites": [["Cu", "4d", 0, 0.5, 0.25], ["Mg", "2a", 0, 0, 0], ["Sn", "2b", 0, 0, 0.5], ["Se", "8i", 0.2505, 0.2505, 0.1373]], "relaxed_in": "r²SCAN", "starting_structure": "a calculated one from the Open Quantum Materials Database"}, "ground_state": {"method": "r²SCAN", "program": "dft", "energy_above_hull_meV_per_atom": 20, "magnetic_order": "none"}, "notes_on_the_results": {"notes": ["In r²SCAN the least direct gap is only 0.22 eV, under our limit of 0.3 eV, below which the response to a field may not be converged. So the spectrum's numbers are only as calculated, and none but the number of lines counts as a value.", "The Born charges, as means over directions and each element's atoms, are 1.02 for Cu, 2.01 for Mg, 2.85 for Sn and −1.72 for Se. A line's dipole needn't follow from the mean Born charges, since their principal values run from 1.51 to 2.26 for Mg and from −2.33 to −1.23 for Se.", "The highest longitudinal wave lies at 302 cm⁻¹."]}, "run_times": {"this_property": ["r²SCAN DFPT Γ-point phonons, permittivity and Born charges with their ground state (8 atoms, 200 k-points, 10×10×10 k-mesh for the density and further k-points of its own for the field's response): 2.3 min on 16 vCPUs (AMD EPYC)."]}}